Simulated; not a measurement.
{"formula": "CsLiHgTe2", "space_group": "I-4m2", "property": "point defect", "of": {"defect": "N on Te's site"}, "method": {"name": "DD-RSH-CAM supercell at one k-point, with the atoms held where r²SCAN+rVV10 left them after a search in PBEsol, and corrected for its size", "program": "VASP 6.6.1, with our DFT code for the band gap and the permittivities, and pydefect 0.10.1 for the correction", "known_error": "Four deep acceptors' levels were 0.4 to 1.2 eV deeper than measured."}, "notes": ["Charges from +1 to −1 were calculated, in a supercell of 50 atoms whose images lie 10.7 Å apart. There, at one mean-value k-point, away from Γ, VASP relaxed nine defect structures with PBEsol, and then, with r²SCAN+rVV10, the best at each charge that the defect held. A relaxation stops, often at its first step in the second functional, once it is predicted to gain under 4 meV more in the first or 8 meV in the second, and that gain is counted. One that runs out of steps may have up to 50 meV left. The size correction (after Kumagai and Oba) uses a static permittivity of 10.1 to 13.8 by axis.", "Each charge's spin was chosen at a k-point that splits degenerate levels, and in PBEsol unless another came close there, so a higher one may be the true one. Only the nearest neighbours are listed, so longer bonds may be left out.", "The remaining notes are on the crystal's structure and ground state.", "Without spin–orbit coupling, a narrow gap in r²SCAN+rVV10 of a compound of Sb, Te, Hg or Tl can be too wide as well as too narrow.", "With spin–orbit coupling a gap in r²SCAN+rVV10 is usually too narrow, so it needn't be nearer the real one than the gap without."], "caution": "The crystal's structure or ground state is in some doubt; see the notes after the results.", "structure": {"cell": {"a": 4.621, "c": 15.528}, "sites": [["Cs", "2a", 0, 0, 0], ["Li", "2c", 0, 0.5, 0.25], ["Hg", "2d", 0, 0.5, 0.75], ["Te", "4e", 0, 0, 0.3593]], "relaxed_in": "r²SCAN+rVV10", "starting_structure": "a guess, made by putting other elements into another crystal's structure, and relaxing or resizing it with learned potentials"}, "values": {"host_band_gap_eV": 1.95, "stable_charges": [1, 0, -1], "transition_levels": [{"charges": "+1/0", "above_valence_band_eV": 0.14, "below_conduction_band_eV": 1.82}, {"charges": "0/-1", "above_valence_band_eV": 1.62, "below_conduction_band_eV": 0.34}]}, "ground_state": {"method": "r²SCAN+rVV10", "program": "our DFT code", "energy_above_hull_meV_per_atom": 0, "magnetic_order": "none"}, "notes_on_the_results": {"notes": ["VASP then ran DD-RSH-CAM on three of the defect's structures and on the perfect cell, with the atoms held. Those are the states that were stable in r²SCAN or might become so, and the hybrid hasn't tested any other charge. The valence-band top is the perfect cell's highest level, moved by r²SCAN's step from its k-point to the true top, and the gap of 2.0 eV is DD-RSH-CAM's by our DFT code. These values leave out spin–orbit coupling, which narrows the ground state's gap by 0.22 eV. DD-RSH-CAM's share of exact exchange falls from 100% at short range to 15% at long range, which is the inverse of the crystal's electronic permittivity, and is half way between at 0.4 Å.", "As the Fermi level rises through the gap, the defect's charge goes from +1 to 0, then −1. (+1/0) lies 0.14 eV above the valence-band top and 1.82 eV below the conduction-band bottom. (0/−1) lies 1.62 eV above the valence-band top and 0.34 eV below the conduction-band bottom.", "Counting from the valence-band top, the study from r²SCAN+rVV10's energies, in HSE06's gap of 1.5 eV, has (0/−1) at 0.96 eV. That puts (0/−1) 0.54 eV below HSE06's conduction-band bottom.", "At a charge of −1, it has 2 Li at 2.09 Å, 2 Hg at 2.22 Å and 3 Cs at 4.01 to 4.12 Å, where Te had 2 Li at 2.87 Å, 2 Hg at 2.87 Å and 4 Cs at 3.93 Å (of which 1 Cs is now 4.14 Å away), and lies 0.4 Å off the site. At a charge of 0, with one unpaired electron and 89% of the atoms' spin on one N, it has 2 Li at 2.06 Å and 2 Hg at 2.23 Å, where Te had 2 Li at 2.87 Å, 2 Hg at 2.87 Å and 4 Cs at 3.93 Å (of which 4 Cs are now 4.65 to 4.69 Å away), and lies 1.1 Å off the site. At a charge of +1, with two unpaired electrons and 55% of the atoms' spin on one N, it has 2 Li at 2.04 Å and 2 Hg at 2.26 Å, where Te had 2 Li at 2.87 Å, 2 Hg at 2.87 Å and 4 Cs at 3.93 Å (of which 4 Cs are now 4.64 to 4.73 Å away), and lies 1.1 Å off the site.", "The remaining notes are on the crystal's structure and ground state.", "Learned potentials relaxed some other structures of this formula and put them higher, and DFT didn't calculate them, so one may still be lower."]}, "run_times": {"this_property": ["Our DFT code, r²SCAN DFPT permittivity and Born charges with their ground state (5 atoms, 147 k-points, 588-point k-mesh for the density and further k-points of its own for the field's response): 2.2 min on 4 vCPUs (Intel Xeon).", "Our DFT code, RPA@r²SCAN dielectric matrix at one q-point with its ground state (5 atoms, 9 k-points, 692 empty bands, 150 eV screening cutoff): 25 s on 16 vCPUs (Intel Xeon).", "Our DFT code, DD-RSH-CAM single point (5 atoms, 147 k-points): 71 s on 16 vCPUs (Intel Xeon).", "Our DFT code, r²SCAN single point, 2 runs (5 atoms): 5 s (75 k-points) and 7 s (243 k-points) on 4 vCPUs (Intel Xeon).", "Our DFT code, r²SCAN single point with band energies, 3 runs (5 atoms): from 9 s (75 k-points, bands at 3 k-points) to 16 s (75 k-points, bands at 54 k-points) on 4 vCPUs (Intel Xeon), summing to 36 s.", "Our DFT code, HSE06 single point (5 atoms, 147 k-points): 51 s on 16 vCPUs (Intel Xeon).", "Our DFT code, r²SCAN DFPT Γ-point phonons, permittivity and Born charges with their ground state (5 atoms, 147 k-points, 588-point k-mesh for the density and further k-points of its own for the field's response): 61 s on 16 vCPUs (Intel Xeon).", "pydefect, finite-size charge corrections, 11 runs: 2 to 3 s each on 4 vCPUs (AMD EPYC), summing to 29 s.", "Its runs, timed or not, include those on the perfect crystal, and the semilocal search for the defect's structures."]}}